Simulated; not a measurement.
{"formula": "Ag2MgScF7", "space_group": "Imm2", "property": "surface energy and band edges", "of": {"face": "(1 0 1)", "terminations": ["2 F, with 2 F at 0.52 Å and MgSc2 at 1.20 Å beneath it as cut", "2 F, with F at 0.30 Å and Ag at 1.06 Å beneath it as cut"]}, "method": {"name": "r²SCAN on a slab", "program": "dft"}, "notes": ["The cut breaks 14.2 Ag–F (2.35 to 2.68 Å), 3.6 Sc–F (2.00 Å) and 1.8 Mg–F (1.94 Å) bonds per nm², for the two new faces together.", "The slab's two sides differ, so its energy and stress are their means, and any pair of numbers is in the order of the terminations.", "The slab is bare and stoichiometric. A learned potential (PET-OMat) chose its cut.", "The remaining notes are on the crystal's structure and ground state.", "r²SCAN puts Cu's and Ag's filled d levels too high, so such a compound's gap is typically 1 to 2 eV too narrow, and can close."], "caution": "Some of these results are doubtful; see the notes after them.", "structure": {"cell": {"a": 7.408, "b": 10.487, "c": 7.779}, "sites": [["Ag", "4c", 0.2431, 0, 0], ["Ag", "4d", 0, 0.2632, 0.2132], ["Mg", "4c", 0.2483, 0, 0.4644], ["Sc", "4d", 0, 0.2482, 0.7166], ["F", "2a", 0, 0, 0.3841], ["F", "2b", 0, 0.5, 0.0402], ["F", "4d", 0, 0.1535, 0.9452], ["F", "4d", 0, 0.349, 0.4921], ["F", "8e", 0.1983, 0.1325, 0.6393], ["F", "8e", 0.1995, 0.3674, 0.7884]], "relaxed_in": "r²SCAN", "starting_structure": "a calculated one from the Materials Cloud three-dimensional crystals database, as copied in the data set Massive Atomic Diversity", "slab": {"atoms": 66, "thickness_A": 16.1, "surface_cell": {"a": 7.51, "b": 7.51, "gamma": 88.6}}}, "values": {"mean_surface_energy_J_per_m2": null, "ionisation_energy_eV": null, "electron_affinity_eV": null}, "ground_state": {"method": "r²SCAN", "program": "dft", "energy_above_hull_meV_per_atom": 8, "magnetic_order": "none"}, "notes_on_the_results": {"notes": ["As cut, the slab has an electric field inside, from a polar cut or from charge that passes between its sides, and it wasn't relaxed. Another termination of this face needn't have one. Such a field tilts a slab's levels, and makes its energy depend on its thickness. So its figures are unreliable, and none is given as a value."], "on_the_method": {"known_error": "None applies, since it gives no value."}}, "run_times": {"this_property": ["The learned potential PET-OMat, first guess at the structure, which DFT may not use (22 atoms): 15 s on 4 vCPUs (AMD EPYC).", "The learned potential PET-OMat, screening and relaxations of candidate slabs, 5 runs (at most 128 atoms): from 2.6 min (1 face) to 15 min (12 faces) on 16 vCPUs (AMD EPYC), summing to 32 min.", "r²SCAN single point, 29 runs: from 15 s (44 atoms, 24 k-points) to 10 min (154 atoms, 32 k-points, cell with vacuum) on 16 vCPUs (AMD EPYC), summing to 56 min.", "r²SCAN single point, 6 runs (22 atoms): from 19 s (36 k-points) to 42 s (90 k-points) on 4 vCPUs (AMD EPYC), summing to 2.6 min.", "r²SCAN relaxation in a fixed cell, 4 runs (6 k-points, cell with vacuum): from 2.3 min (88 atoms, 12 steps) to 3.9 min (132 atoms, 9 steps) on 16 vCPUs (AMD EPYC), summing to 12 min.", "r²SCAN single point with band energies, 2 runs (132 atoms, 6 k-points, bands at 17 k-points, cell with vacuum): 3.6 to 3.9 min each on 16 vCPUs (AMD EPYC).", "r²SCAN single point with band energies (22 atoms, 3×3×3 k-mesh, bands at 1 k-point): 14 s on 4 vCPUs (AMD EPYC).", "HSE06 single point with band energies (22 atoms, 3×3×3 k-mesh, bands at 1 k-point): 41 s on 16 vCPUs (AMD EPYC).", "Together these used 29 vCPU-hours.", "These runs were for 12 cuts of its faces together."]}}